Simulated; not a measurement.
{"formula": "PaFeSi2", "space_group": "Pnma", "property": "electric field gradients and quadrupole couplings", "method": {"name": "r²SCAN", "program": "dft", "known_error": "In our tests on 74 crystals, none a known magnet or with a U, 83 quadrupole couplings lay typically 10% from the measured ones, but small ones can be far off, and in four salts with nearly degenerate d orbitals Fe's Mössbauer splittings were mostly 1.6 to 3 times too large."}, "notes": ["The gradients are for atoms at rest. Vzz is the tensor's principal value of largest size. A site's number counts its element's sites in the structure's order.", "Spin–orbit coupling is left out, which can move the gradients at and beside Pa. In our tests it moved some heavy elements' by next to nothing, and Bi's in Bi₂Se₃ by over half.", "The remaining notes are on the crystal's structure and ground state.", "Few compounds of Pa have been made, so a missing competing phase is likelier than usual.", "DFT can miss strong correlation in the 5f bands of protactinium, so the real states at the Fermi level may be quite different.", "r²SCAN can give a metal moments that are too large, or that the real one lacks, and can choose the wrong order."], "caution": "Some of these results are doubtful; see the notes after them.", "values": {"sites": {"Pa": {"Vzz_1e21_V_per_m2": null}, "Fe": {"Vzz_1e21_V_per_m2": -4.11, "asymmetry": 0.64, "Vzz_axis": "at 48° to its shortest bond (to Si)"}, "Si1": {"Vzz_1e21_V_per_m2": 3.68, "asymmetry": 0.23}, "Si2": {"Vzz_1e21_V_per_m2": -1.78, "asymmetry": 0.2}}}, "structure": {"cell": {"a": 6.469, "b": 4.002, "c": 9.942}, "sites": [["Pa", "4c", 0.1757, 0.25, 0.1214], ["Fe", "4c", 0.4987, 0.25, 0.8885], ["Si", "4c", 0.1507, 0.25, 0.8188], ["Si", "4c", 0.1875, 0.25, 0.4161]], "relaxed_in": "r²SCAN", "starting_structure": "a calculated one from the Alexandria database"}, "ground_state": {"method": "r²SCAN", "program": "dft", "energy_above_hull_meV_per_atom": 0, "magnetic_order": "antiferromagnetic"}, "notes_on_the_results": {"notes": ["In 10²¹ V/m², Vzz comes out as +6.57 (asymmetry 0.66) at Pa. That isn't given as a value, since the f shell may be partly filled, and this calculation can't be relied on for which of its orbitals are filled.", "By Löwdin's projections, Fe's d orbitals hold 7.03 electrons, and dxy + dx²−y² − (dxz + dyz)/2 − dz² is −0.07, with z along the axis of Vzz. These counts move charge from anions to cations, so they compare only between sites with like neighbours, and to about 0.03 electron. A positive imbalance makes Vzz more positive, but uneven p orbitals, which aren't counted, often outweigh it.", "At Si1 and Si2, a coarser mesh of k-points may change the gradient by up to a quarter, or by 0.04 × 10²¹ V/m² where it is small.", "The gradients are those of the magnetic state, whose order, uneven filling of the orbitals or slight distortion can give a site a gradient or an asymmetry that the structure's symmetry forbids. Where it makes a site's atoms differ, the largest is given. Vzz runs from +6.34 to +6.57 at Pa."]}, "run_times": {"this_property": ["r²SCAN single point with electric field gradients, 2 runs (32 atoms, spin-polarised): 2.5 min (120 k-points) and 13 min (192 k-points) on 16 vCPUs.", "r²SCAN single point (32 atoms, 192 k-points, spin-polarised): 11 min on 16 vCPUs (Intel Xeon).", "Together these used 7.0 vCPU-hours."]}}